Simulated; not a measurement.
{"formula": "InAlSb2", "space_group": "I-42d", "property": "point defect", "of": {"defect": "interstitial H"}, "method": {"name": "HSE06 supercell at one k-point, with the atoms held where r²SCAN+rVV10 left them after a search in PBEsol, and corrected for its size", "program": "VASP 6.6.1, with our DFT code for the band gap and the permittivities, and pydefect 0.10.1 for the correction", "known_error": "Hydrogen's levels were 0.09 eV from measured ones on average in eight semiconductors."}, "notes": ["Charges from +1 to −1 were calculated, in a supercell of 48 atoms whose images lie 11.8 Å apart. There, at one mean-value k-point, away from Γ, VASP relaxed ten defect structures with PBEsol, and then, with r²SCAN+rVV10, the best at each charge that the defect held. A relaxation stops, often at its first step in the second functional, once it is predicted to gain under 4 meV more in the first or 8 meV in the second, and that gain is counted. One that runs out of steps may have up to 50 meV left. The size correction (after Kumagai and Oba) uses a static permittivity of 13.6 to 13.8 by axis.", "Only its likeliest places were calculated, so a lower one may have been missed. Only the nearest neighbours are listed, so longer bonds may be left out.", "The remaining notes are on the crystal's structure and ground state.", "Without spin–orbit coupling, a narrow gap in r²SCAN+rVV10 of a compound of Sb, Te, Hg or Tl can be too wide as well as too narrow.", "With spin–orbit coupling a gap in r²SCAN+rVV10 is usually too narrow, so it needn't be nearer the real one than the gap without."], "values": {"host_band_gap_eV": 1.33, "stable_charges": [1, -1], "transition_levels": [{"charges": "+1/-1", "above_valence_band_eV": 0.66, "below_conduction_band_eV": 0.66}]}, "structure": {"cell": {"a": 6.335, "c": 12.634}, "sites": [["In", "4a", 0, 0, 0], ["Al", "4b", 0, 0, 0.5], ["Sb", "8d", 0.271, 0.25, 0.125]], "relaxed_in": "r²SCAN+rVV10", "starting_structure": "a calculated one from the Alexandria database"}, "ground_state": {"method": "r²SCAN+rVV10", "program": "our DFT code", "energy_above_hull_meV_per_atom": 0, "magnetic_order": "none"}, "notes_on_the_results": {"notes": ["VASP then ran HSE06 on three of the defect's structures and on the perfect cell, with the atoms held. Those are the states that were stable in r²SCAN or might become so, and the hybrid hasn't tested any other charge. The valence-band top is the perfect cell's highest level, moved by r²SCAN's step from its k-point to the true top, and the gap of 1.3 eV is HSE06's by our DFT code. These values leave out spin–orbit coupling, which narrows the ground state's gap by 0.20 eV.", "As the Fermi level rises through the gap, the defect's charge goes from +1 to −1. (+1/−1) lies 0.66 eV above the valence-band top and 0.66 eV below the conduction-band bottom. It takes more than one electron at once (negative U), and there the charge 0 lies 0.50 eV higher.", "Counting from the valence-band top, the study from r²SCAN+rVV10's energies, in the same gap, has (+1/−1) at 0.51 eV.", "At a charge of +1, it has 1 Sb at 1.76 Å and 1 In at 2.00 Å. At a charge of −1, it has 1 Al at 1.63 Å, and one Al atom has moved 0.9 Å towards it."]}, "run_times": {"this_property": ["Our DFT code, r²SCAN single point, 2 runs (8 atoms): 6 s (36 k-points) and 11 s (147 k-points) on 4 vCPUs (AMD EPYC).", "Our DFT code, r²SCAN single point with band energies, 3 runs (8 atoms): from 6 s (36 k-points, bands at 7 k-points) to 11 s (36 k-points, bands at 39 k-points) on 4 vCPUs (AMD EPYC), summing to 26 s.", "Our DFT code, HSE06 single point with band energies (8 atoms, 75 k-points, bands at 2 k-points): 57 s on 16 vCPUs (AMD EPYC).", "Our DFT code, r²SCAN DFPT Γ-point phonons, permittivity and Born charges with their ground state (8 atoms, 5×5×5 k-mesh, further k-points of its own for the field's response): 41 s on 16 vCPUs (AMD EPYC).", "pydefect, finite-size charge corrections, 12 runs: 2 to 3 s each on 4 vCPUs (AMD EPYC), summing to 29 s.", "Its runs, timed or not, include those on the perfect crystal, and the semilocal search for the defect's structures."]}}